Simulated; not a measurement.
{"formula": "K3H5P4O14", "space_group": "C2/c", "property": "Bader charges", "method": {"name": "r²SCAN, with Bader's analysis of the density", "program": "our DFT code", "known_error": "In our tests on over 100 crystals, our DFT code's and VASP's mean charges of an element differed by 0.01 e in the median, and by about 0.3 e at most, in perchlorates, where our DFT code's match a calculation with all the electrons."}, "notes": ["Sites are numbered by element in the order of the structure's list, and are given only where an element's atoms differ by 0.05 e or more.", "A Bader charge is not an oxidation state: in a salt it's usually smaller, and in an alloy it also counts how the atoms share the space.", "Our own script averages the atoms' charges, and gives any maximum of the density on a bond between two like atoms of a non-metal or metalloid to those atoms.", "The remaining notes are on the crystal's structure and ground state.", "The gap in r²SCAN is typically 20 to 30% too narrow, by our tests."], "values": {"mean_charges_e": {"K": 0.9, "H": 0.67, "P": 3.86, "O": -1.53}, "charges_of_unlike_sites_e": {"O1": -1.52, "O2": -1.56, "O3": -1.61, "O4": -1.48, "O5": -1.56, "O6": -1.53, "O7": -1.48}, "mean_basin_volumes_Å3": {"K": 20.3, "H": 1.3, "P": 2.9, "O": 17.6}}, "structure": {"cell": {"a": 17.195, "b": 8.937, "c": 10.949, "beta": 128.98}, "sites": [["K", "4e", 0, 0.4402, 0.25], ["K", "8f", 0.1519, 0.0545, 0.3851], ["H", "4a", 0, 0, 0], ["H", "8f", 0.1733, 0.3196, 0.0532], ["H", "8f", 0.2501, 0.0316, 0.734], ["P", "8f", 0.0323, 0.2392, 0.9844], ["P", "8f", 0.1782, 0.3088, 0.6902], ["O", "8f", 0.0095, 0.0786, 0.9212], ["O", "8f", 0.0688, 0.2534, 0.1478], ["O", "8f", 0.0674, 0.3363, 0.6367], ["O", "8f", 0.1012, 0.3144, 0.9544], ["O", "8f", 0.1738, 0.3152, 0.5502], ["O", "8f", 0.2185, 0.1666, 0.788], ["O", "8f", 0.2374, 0.4424, 0.808]], "relaxed_in": "r²SCAN", "starting_structure": "a measured one from the Crystallography Open Database"}, "ground_state": {"method": "r²SCAN", "program": "our DFT code", "energy_above_hull_meV_per_atom": 0, "magnetic_order": "none"}, "run_times": {"this_property": ["Our DFT code, r²SCAN single point with Bader charges (52 atoms, 72 k-points): 30 s on 16 vCPUs (AMD EPYC)."]}}